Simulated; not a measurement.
{"material": "amorphous SiO₂/largely crystalline HfO₂ with an oxide layer of 75% Ti and 25% Li", "family": "dipole layers between amorphous silica and largely crystalline hafnia", "design": {"dopant": "Li", "codopant": "Ti", "share": 75}, "added_cations_1e14_per_cm2": {"Li": 1.81, "Ti": 5.44}, "method": "Learned potentials made this structure. NEP89 quenched the two films, and PET-MAD relaxed them, and then, with every mass set to 25 u, melted the middle of the stack at 5000 K, held it at 3200 K for 4.5 ps, cooled it to 1400 K in 9 ps and then to 100 K, and relaxed it. r²SCAN at 500 eV (PAW, Γ point, dipole correction) then relaxed it for up to 12 steps, towards 0.12 eV/Å. Atoms tagged 0 stayed where the potentials put them, and those tagged 2 moved as one body. The undoped stacks' and crystalline oxides' values were calculated beforehand in the DFT code, with the same PAW files. A threshold shift is the vacuum step of a blank, which is the same stack with a layer of HfO₂, less this stack's.", "check_against_measurements": "This method missed its check: for six elements, differences between mean shifts were 0.32 V off, where 0.25 was allowed and predicting no change gives 0.44. That supports a large change's direction, and not its size. The other quantities are unchecked. No measured shift was compared for Li. Measured with Ti alone, in other stacks: about +0.25 V for 1 nm of its oxide (Maeng et al., Applied Physics Letters 96, 082905, 2010).", "limits": "There is no silicon channel, gate metal or fixed charge, and the layer was put at the interface by hand. The potentials have no explicit long-range electrostatics. PET-MAD's energies favour large dipoles more than r²SCAN's do, so it probably exaggerates differences between layers. The slab's free faces can set its gap. The melt's height is fixed by an assumed volume for each oxide, which the added thickness mostly repeats.", "note": "This is one small glass. Its step scatters from glass to glass by 0.6 to 1.2 V, depending on the layer, so only the mean of many is a prediction. A state's shares are as the DFT code divides it among the atoms, and another division would give other shares.", "zero_of_the_shifts": "The blank only adds HfO₂ to HfO₂, which should shift nothing, yet its vacuum step lies 0.26 ± 0.05 V from that of the stack with no layer, for an unknown cause. So the zero of these shifts is unsure by about that much, and those from the blank were mostly more negative than the measured ones.", "threshold_shift_of_all_cells_V": {"mean": -0.454, "standard_error": 0.077, "cells": 128, "mean_from_the_stack_with_no_layer": -0.189}, "r2SCAN": {"vacuum_step_hafnia_less_silica_eV": -0.399, "slab_gap_eV": 2.746, "highest_filled_state_shares": {"O": 0.95, "Si": 0.0, "Hf": 0.05, "Ti": 0.0, "Li": 0.0}, "lowest_empty_state_shares": {"O": 0.22, "Si": 0.01, "Hf": 0.02, "Ti": 0.75, "Li": 0.0}, "threshold_shift_V": -1.291, "largest_force_left_eV_per_angstrom": 0.09, "dopants": {"Li": {"effective_coordination_number": 3.08, "oxygen_bond_angstrom": 1.978, "share_of_its_oxygens_on_Si": 0.29, "share_of_its_oxygens_on_Hf": 0.57}, "Ti": {"effective_coordination_number": 4.06, "oxygen_bond_angstrom": 1.854, "share_of_its_oxygens_on_Si": 0.27, "share_of_its_oxygens_on_Hf": 0.59}}, "Si_O_Si_bridges": 43, "oxygens_on_one_Si": 10, "O_O_bonds": 0}, "structure_from_the_learned_potentials": {"cell_angstrom": [10.5, 10.5, 28.0], "elements": "O O O O O O O O O Si O O Si Si O Si Si Si O O O O O O O Si O O O O O Si O O O O O O O O O O Si Si Si O Si O O O Si O O O Si Si O O Si Si Si O Si O Si Si O O Si O Si Si O Hf O O O O O O O Hf Hf O O O Hf Hf O Hf O O O Hf Hf O Hf O O O Hf O O O O O O Hf O O O O Hf O O Hf O Hf Hf O O O O Hf O Hf O O O O O Hf O Hf Hf O Hf Hf O Hf O Hf O O O O O Ti O Ti O O Ti O O Li Li O O Ti O O Ti Ti O", "tags": "100100010010101110101101110110001101111000110010000000101110111110110000222121121221112121122211111112121211212221111122122112111222221221222122111111111111111111111", "positions_angstrom": [[2.663, 2.741, 10.152], [7.977, 2.748, 6.635], [0.426, 9.484, 7.218], [3.718, 7.555, 14.882], [2.584, 2.646, 5.508], [4.185, 0.449, 5.969], [9.515, 9.741, 5.031], [1.954, 6.035, 9.734], [2.039, 4.202, 7.534], [7.746, 1.691, 7.831], [0.184, 9.828, 12.122], [6.371, 1.012, 7.374], [3.256, 1.919, 8.829], [0.568, 9.525, 5.591], [8.666, 5.543, 14.846], [5.074, 4.348, 8.961], [1.431, 5.664, 12.609], [9.56, 9.828, 8.005], [5.244, 9.34, 10.546], [1.297, 8.131, 5.094], [8.576, 6.039, 9.938], [3.902, 0.565, 9.399], [8.597, 4.931, 5.394], [8.812, 8.109, 11.592], [7.647, 2.137, 9.4], [3.508, 3.542, 11.334], [0.085, 3.268, 6.006], [7.804, 5.844, 12.508], [4.451, 2.95, 8.296], [8.351, 9.051, 7.25], [9.152, 0.88, 7.835], [5.559, 10.349, 6.627], [4.055, 2.616, 12.553], [1.651, 6.121, 14.146], [2.138, 6.81, 7.27], [1.379, 1.912, 15.609], [9.836, 9.375, 9.53], [9.182, 2.76, 11.537], [1.766, 9.766, 14.679], [9.245, 4.48, 7.978], [2.243, 1.184, 7.66], [7.773, 6.522, 7.345], [7.951, 6.787, 11.228], [5.353, 8.091, 11.556], [9.147, 3.828, 6.469], [1.614, 5.299, 5.211], [10.163, 3.132, 12.794], [8.038, 7.598, 5.008], [1.598, 0.23, 5.258], [6.657, 4.666, 8.605], [1.607, 3.85, 6.016], [4.051, 5.562, 8.528], [10.165, 6.702, 6.374], [6.602, 9.758, 5.487], [8.039, 1.794, 10.934], [1.216, 6.734, 5.934], [1.46, 7.112, 11.794], [6.45, 7.165, 10.815], [4.299, 9.515, 9.256], [2.69, 1.112, 6.091], [7.31, 5.477, 14.0], [3.977, 7.19, 11.514], [9.467, 9.496, 11.098], [5.736, 8.603, 13.02], [2.607, 7.276, 10.609], [8.066, 5.465, 8.525], [4.837, 4.158, 10.578], [8.414, 0.23, 11.213], [8.619, 6.443, 5.972], [5.19, 9.317, 7.859], [2.451, 5.576, 8.282], [8.099, 9.102, 5.638], [5.588, 3.896, 21.175], [4.118, 7.397, 22.562], [2.822, 2.15, 22.937], [1.222, 2.158, 19.387], [5.265, 9.146, 22.988], [4.191, 5.846, 18.344], [7.411, 5.512, 17.04], [8.118, 3.898, 20.985], [6.713, 1.977, 11.828], [6.704, 5.646, 21.465], [1.454, 2.149, 21.462], [9.476, 5.251, 18.453], [10.322, 7.75, 15.512], [4.359, 10.038, 15.433], [1.455, 9.148, 21.46], [9.424, 6.062, 16.564], [0.016, 2.146, 22.989], [4.955, 0.047, 19.042], [2.015, 7.381, 16.924], [2.823, 9.151, 22.934], [2.822, 5.652, 22.936], [4.118, 0.396, 22.565], [7.79, 3.873, 18.418], [3.921, 2.166, 15.879], [4.562, 3.664, 19.193], [9.601, 0.344, 14.636], [8.715, 7.853, 17.524], [5.893, 0.594, 17.357], [9.835, 2.316, 16.097], [2.868, 7.398, 20.977], [4.072, 1.85, 19.206], [5.263, 5.646, 22.987], [7.464, 9.265, 15.247], [8.072, 5.649, 22.941], [6.546, 2.58, 19.378], [5.283, 5.638, 16.614], [0.338, 3.899, 21.175], [6.613, 9.202, 19.351], [0.339, 7.399, 21.174], [0.016, 9.148, 22.988], [9.369, 7.398, 22.567], [2.678, 3.699, 17.863], [2.552, 0.212, 17.526], [5.572, 8.503, 15.038], [1.329, 9.001, 19.34], [9.224, 9.275, 16.096], [4.117, 3.896, 22.565], [8.118, 0.398, 20.983], [10.059, 0.273, 17.231], [8.074, 2.15, 22.942], [8.12, 7.397, 20.983], [0.671, 4.03, 18.634], [6.701, 5.542, 19.391], [6.705, 2.148, 21.467], [4.01, 8.882, 18.897], [9.554, 2.781, 18.14], [5.569, 3.724, 17.365], [2.868, 0.398, 20.979], [5.59, 0.398, 21.175], [9.371, 0.396, 22.566], [0.339, 0.398, 21.171], [1.453, 5.65, 21.461], [2.785, 7.34, 18.805], [5.265, 2.147, 22.992], [6.706, 9.148, 21.465], [0.954, 0.308, 18.682], [5.592, 7.397, 21.174], [9.368, 3.897, 22.569], [8.074, 9.15, 22.94], [7.08, 7.411, 18.599], [2.865, 3.898, 20.981], [0.015, 5.648, 22.99], [0.192, 4.642, 12.457], [6.484, 4.067, 13.875], [1.531, 5.723, 19.368], [0.603, 0.312, 13.596], [6.108, 6.383, 14.682], [1.949, 7.701, 15.189], [6.21, 1.416, 14.548], [7.744, 2.61, 16.507], [5.774, 2.55, 13.211], [9.477, 3.039, 14.249], [2.986, 8.512, 9.566], [7.595, 0.169, 13.947], [3.814, 5.885, 13.927], [5.812, 7.624, 17.016], [3.732, 4.8, 15.53], [5.983, 2.005, 16.342], [0.833, 1.962, 12.827], [2.73, 4.756, 12.123], [2.93, 0.522, 15.818], [2.561, 3.52, 16.114], [0.468, 4.238, 16.502]]}, "structure_after_r2SCAN": {"cell_angstrom": [10.5, 10.5, 28.0], "elements": "O O O O O O O O O Si O O Si Si O Si Si Si O O O O O O O Si O O O O O Si O O O O O O O O O O Si Si Si O Si O O O Si O O O Si Si O O Si Si Si O Si O Si Si O O Si O Si Si O Hf O O O O O O O Hf Hf O O O Hf Hf O Hf O O O Hf Hf O Hf O O O Hf O O O O O O Hf O O O O Hf O O Hf O Hf Hf O O O O Hf O Hf O O O O O Hf O Hf Hf O Hf Hf O Hf O Hf O O O O O Ti O Ti O O Ti O O Li Li O O Ti O O Ti Ti O", "tags": "100100010010101110101101110110001101111000110010000000101110111110110000222121121221112121122211111112121211212221111122122112111222221221222122111111111111111111111", "positions_angstrom": [[2.646, 2.733, 10.11], [7.977, 2.748, 6.635], [0.426, 9.484, 7.218], [3.722, 7.4, 14.807], [2.584, 2.646, 5.508], [4.185, 0.449, 5.969], [9.515, 9.741, 5.031], [1.918, 6.044, 9.709], [2.039, 4.202, 7.534], [7.746, 1.691, 7.831], [0.141, 9.786, 12.076], [6.371, 1.012, 7.374], [3.269, 1.92, 8.81], [0.568, 9.525, 5.591], [8.736, 5.516, 14.632], [5.076, 4.344, 8.956], [1.385, 5.616, 12.506], [9.56, 9.828, 8.005], [5.23, 9.315, 10.525], [1.297, 8.131, 5.094], [8.622, 6.079, 9.892], [3.922, 0.574, 9.384], [8.597, 4.931, 5.394], [8.703, 8.107, 11.584], [7.611, 2.138, 9.374], [3.492, 3.514, 11.298], [0.085, 3.268, 6.006], [7.735, 5.722, 12.349], [4.455, 2.953, 8.271], [8.351, 9.051, 7.25], [9.152, 0.88, 7.835], [5.559, 10.349, 6.627], [3.987, 2.586, 12.528], [1.628, 5.981, 14.057], [2.138, 6.81, 7.27], [1.403, 1.694, 15.277], [9.79, 9.357, 9.526], [9.096, 2.762, 11.456], [1.781, 9.631, 14.49], [9.245, 4.48, 7.978], [2.243, 1.184, 7.66], [7.773, 6.522, 7.345], [7.902, 6.765, 11.158], [5.338, 8.02, 11.474], [9.147, 3.828, 6.469], [1.614, 5.299, 5.211], [10.146, 3.085, 12.662], [8.038, 7.598, 5.008], [1.598, 0.23, 5.258], [6.657, 4.666, 8.605], [1.607, 3.85, 6.016], [4.051, 5.562, 8.528], [10.165, 6.702, 6.374], [6.602, 9.758, 5.487], [7.965, 1.773, 10.905], [1.216, 6.734, 5.934], [1.422, 7.104, 11.764], [6.406, 7.098, 10.682], [4.285, 9.515, 9.246], [2.69, 1.112, 6.091], [7.341, 5.36, 13.868], [3.941, 7.161, 11.457], [9.401, 9.477, 11.09], [5.781, 8.465, 12.93], [2.567, 7.289, 10.579], [8.066, 5.465, 8.525], [4.829, 4.133, 10.564], [8.351, 0.218, 11.214], [8.619, 6.443, 5.972], [5.19, 9.317, 7.859], [2.451, 5.576, 8.282], [8.099, 9.102, 5.638], [5.672, 3.641, 20.931], [4.203, 7.141, 22.318], [2.907, 1.894, 22.693], [1.3, 1.923, 19.151], [5.349, 8.891, 22.744], [4.235, 5.639, 18.098], [7.513, 5.282, 16.814], [8.202, 3.642, 20.741], [6.594, 1.96, 11.716], [6.789, 5.391, 21.222], [1.538, 1.894, 21.218], [9.562, 5.046, 18.23], [10.352, 7.661, 15.262], [4.375, 9.885, 15.198], [1.54, 8.893, 21.216], [9.545, 5.899, 16.359], [0.1, 1.891, 22.745], [5.04, -0.204, 18.815], [1.908, 7.147, 16.757], [2.908, 8.896, 22.691], [2.906, 5.397, 22.692], [4.202, 0.141, 22.321], [7.864, 3.649, 18.195], [3.955, 1.991, 15.656], [4.613, 3.428, 18.963], [9.602, 0.282, 14.513], [8.806, 7.65, 17.314], [5.969, 0.31, 17.121], [9.858, 2.112, 15.901], [2.952, 7.143, 20.734], [4.165, 1.609, 18.95], [5.347, 5.39, 22.744], [7.484, 9.126, 15.084], [8.157, 5.394, 22.698], [6.629, 2.334, 19.128], [5.358, 5.425, 16.408], [0.422, 3.643, 20.932], [6.688, 8.95, 19.123], [0.423, 7.143, 20.931], [0.101, 8.893, 22.744], [9.453, 7.142, 22.324], [2.748, 3.477, 17.621], [2.545, 0.016, 17.298], [5.6, 8.349, 14.939], [1.397, 8.755, 19.115], [9.24, 9.11, 15.919], [4.201, 3.64, 22.322], [8.203, 0.142, 20.739], [10.095, 0.074, 17.057], [8.159, 1.894, 22.699], [8.204, 7.141, 20.74], [0.761, 3.801, 18.411], [6.749, 5.285, 19.152], [6.79, 1.893, 21.224], [4.062, 8.661, 18.598], [9.627, 2.572, 17.927], [5.628, 3.509, 17.136], [2.952, 0.143, 20.735], [5.674, 0.143, 20.932], [9.455, 0.141, 22.322], [0.424, 0.142, 20.928], [1.538, 5.394, 21.218], [2.825, 7.118, 18.574], [5.349, 1.892, 22.748], [6.79, 8.892, 21.221], [0.985, 0.07, 18.495], [5.676, 7.142, 20.931], [9.452, 3.642, 22.325], [8.158, 8.895, 22.697], [7.191, 7.16, 18.405], [2.95, 3.643, 20.737], [0.1, 5.393, 22.746], [0.159, 4.598, 12.3], [6.573, 3.912, 13.848], [1.618, 5.476, 19.14], [0.634, 0.305, 13.515], [6.123, 6.242, 14.523], [1.935, 7.582, 15.038], [6.232, 1.247, 14.38], [7.789, 2.367, 16.327], [5.726, 2.468, 13.163], [9.491, 2.975, 14.123], [2.949, 8.538, 9.553], [7.617, 0.026, 13.793], [3.749, 5.776, 13.791], [5.908, 7.399, 16.848], [3.779, 4.618, 15.312], [6.02, 1.784, 16.185], [0.807, 1.923, 12.619], [2.709, 4.745, 12.033], [2.951, 0.353, 15.607], [2.6, 3.352, 15.863], [0.56, 4.012, 16.283]]}, "run_times": ["melt and quench of 2 cells with the learned potential PET-MAD, 64 runs (165 atoms): 2,270 to 5,485 s each on 4 vCPUs (AMD EPYC, Intel Xeon).", "r²SCAN relaxation, 128 runs (165 atoms): 124 to 843 s each on 16 vCPUs (AMD EPYC, Intel Xeon).", "HSE06 single point, 4 runs (165 atoms): 485 to 1,230 s each on 16 vCPUs (AMD EPYC, Intel Xeon)."]}